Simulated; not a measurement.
{"formula": "CaSc2Zn3", "space_group": "P4/mmm", "property": "relaxed structure and formation energy", "method": {"name": "r²SCAN", "program": "dft", "known_error": "On alloys and other crystals with few anions or none in our tests, it missed measured formation enthalpies by 0.05 eV per atom and volumes by 1.5% on average. Its competing phases and elements may have used any of our builds. Put on one zero, their energies agreed within 0.13 meV per atom in nine of ten, but about one magnetic run in fifty ended in another state."}, "notes": ["A learned potential took the relaxation's first steps, and DFT finished it. No distortion of lower symmetry was looked for, except any that an order of spins or orbitals brings, so the crystal may be unstable against one.", "The hull is built from a list of measured and predicted phases of these elements, in the same method. Most of those were relaxed by a learned potential and then loosely by DFT, which in a few left the potential's cell as it was.", "In our tests the cohesive energies of 22 transition metals missed by 0.4 eV per atom on average, and a compound carries its elements' errors in proportion.", "The states at the Fermi level are averaged over about 0.1 eV.", "A label such as Zn1 counts that element's sites, in the structure's order.", "The formation energy is relative to fcc Ca, hcp Sc (ferromagnetic in r²SCAN, unlike the real metal; the moments lower that metal by about 40 meV per Sc atom) and hcp Zn.", "Our list of phases has no other structure of this formula, so none was compared."], "structure": {"cell": {"a": 3.423, "c": 10.317}, "sites": [["Ca", "1a", 0, 0, 0], ["Sc", "2g", 0, 0, 0.3422], ["Zn", "1d", 0.5, 0.5, 0.5], ["Zn", "2h", 0.5, 0.5, 0.1974]], "relaxed_in": "r²SCAN", "before_relaxation": {"source": "a calculated one from the Alexandria database", "space_group": "P4/mmm", "cell": {"a": 3.439, "c": 10.411}, "sites": [["Ca", "1a", 0, 0, 0], ["Sc", "2g", 0, 0, 0.343], ["Zn", "1d", 0.5, 0.5, 0.5], ["Zn", "2h", 0.5, 0.5, 0.1961]]}}, "values": {"formation_energy_eV_per_atom": -0.342, "energy_above_hull_meV_per_atom": 14, "cohesive_energy_eV_per_atom": 2.77, "band_gap_eV": 0.0, "states_at_fermi_level_per_eV_per_atom": 0.64, "unenhanced_sommerfeld_coefficient_mJ_per_K2_per_mol_of_atoms": 1.5, "density_g_per_cm3": 4.48, "volume_Å3_per_atom": 20.15, "magnetic_order": "none", "dimensions_of_bonding": 3, "is_polar": false, "nearest_neighbours_Å": {"Sc–Zn": 2.84, "Ca–Zn": 3.16}, "neighbours": {"Ca": "8 Zn at 3.16 Å, 4 Ca at 3.42 Å and 2 Sc at 3.53 Å", "Sc": "8 Zn (4 at 2.84 and 4 at 2.92 Å), 5 Sc (1 at 3.26 and 4 at 3.42 Å) and 1 Ca at 3.53 Å", "Zn1": "8 Sc at 2.92 Å and 2 Zn at 3.12 Å", "Zn2": "4 Sc at 2.84 Å, 1 Zn at 3.12 Å and 4 Ca at 3.16 Å"}, "lowest_mixture_of_other_formulas": [{"formula": "ScZn", "space_group": "Pm-3m", "share_of_atoms": 0.667, "formation_energy_eV_per_atom": -0.407, "structure_is_from": "the Materials Project"}, {"formula": "CaZn", "space_group": "Pnma", "share_of_atoms": 0.333, "formation_energy_eV_per_atom": -0.252, "structure_is_by_analogy": true}], "energy_above_that_mixture_meV_per_atom": 14}, "notes_on_the_results": {"notes": ["No lower state came from starting with parallel or opposed spins."]}, "run_times": {"relaxation_and_ground_state": ["The learned potential PET-MAD, first guess at the structure, which DFT may not use (6 atoms): 14 s on 4 vCPUs (AMD EPYC).", "r²SCAN single point, 11 runs: from 6 s (6 atoms, 256 k-points, light settings) to 17 s (12 atoms, 128 k-points, spin-polarised, light settings) on 4 vCPUs (AMD EPYC), summing to 2.1 min.", "r²SCAN relaxation (6 atoms, 324 k-points, 4 steps): 10 s on 4 vCPUs (AMD EPYC).", "r²SCAN single point with band energies (6 atoms, 384 k-points, bands at 196 k-points): 14 s on 4 vCPUs (AMD EPYC).", "Together these used 11 vCPU-minutes."]}}